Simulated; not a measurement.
{"formula": "NiP2S6", "space_group": "C2", "property": "electric field gradients and quadrupole couplings", "method": {"name": "r²SCAN+rVV10", "program": "our DFT code", "known_error": "In our tests on 74 crystals, 83 quadrupole couplings of various elements lay typically 10% from the measured ones, and within 25% four times in five, though small ones can be far off."}, "notes": ["The gradients are for atoms at rest. Vzz is the tensor's principal value of largest size. A coupling is the size of eQVzz/h, for the isotope's tabulated quadrupole moment Q (Stone, IAEA, INDC(NDS)-0833, 2021). A site's number counts its element's sites in the structure's order.", "The gradient at Ni is less sure than the known error says. In our repeats of gradients over 0.3 × 10²¹ V/m² that passed our other checks, our DFT code's and VASP's sizes differed by over a quarter at 17 of 48 sites of Ni and 12 of 44 of Ir, against 4% of all others."], "caution": "Some of these results are doubtful; see the notes after them.", "values": {"sites": {"Ni": {"Vzz_1e21_V_per_m2": 2.91, "asymmetry": 0.08, "isotope": "61Ni", "quadrupole_coupling_size_MHz": 11.4, "highest_NQR_line_MHz": 5.71}, "P": {"Vzz_1e21_V_per_m2": -1.28, "asymmetry": 0.18}, "S1": {"Vzz_1e21_V_per_m2": -17.6, "asymmetry": 0.85, "Vzz_axis": "at 84° to its shortest bond (to P)", "isotope": "33S", "quadrupole_coupling_size_MHz": 29.6, "highest_NQR_line_MHz": 16.5}, "S2": {"Vzz_1e21_V_per_m2": -17.9, "asymmetry": 0.83, "Vzz_axis": "at 85° to its shortest bond (to P)", "isotope": "33S", "quadrupole_coupling_size_MHz": 30.0, "highest_NQR_line_MHz": 16.6}, "S3": {"Vzz_1e21_V_per_m2": -17.9, "asymmetry": 0.82, "Vzz_axis": "at 84° to its shortest bond (to P)", "isotope": "33S", "quadrupole_coupling_size_MHz": 30.1, "highest_NQR_line_MHz": 16.6}}}, "structure": {"cell": {"a": 5.728, "b": 9.926, "c": 6.596, "beta": 106.27}, "sites": [["Ni", "2a", 0, 0, 0], ["P", "4c", 0.0551, 0.3331, 0.1691], ["S", "4c", 0.2288, 0.1539, 0.2425], ["S", "4c", 0.2325, 0.8471, 0.24], ["S", "4c", 0.23, 0.9988, 0.7608]], "relaxed_in": "r²SCAN+rVV10", "starting_structure": "a calculated one from the Alexandria database"}, "ground_state": {"method": "r²SCAN+rVV10", "program": "our DFT code", "energy_above_hull_meV_per_atom": 104, "magnetic_order": "none"}, "notes_on_the_results": {"notes": ["By Löwdin's projections, S1's p orbital along the axis of Vzz holds 1.76 electrons, and the two across it 1.33 each on average; S2's p orbital along the axis of Vzz holds 1.76 electrons, and the two across it 1.33 each on average; S3's p orbital along the axis of Vzz holds 1.76 electrons, and the two across it 1.32 each on average. These counts move charge from anions to cations, so they compare only between sites with like neighbours, and to about 0.03 electron. In our tests such counts followed large changes of a gradient, but not always those of about 10%.", "Where the asymmetry is near 1, Vzz's sign and axis say little.", "The remaining notes are on the crystal's structure and ground state.", "In r²SCAN+rVV10, a gap as narrow as this crystal's is often half the real one, or less."]}, "run_times": {"this_property": ["Our DFT code, r²SCAN+rVV10 single point with electric field gradients (9 atoms, 245 k-points): 10 s on 16 vCPUs (AMD EPYC).", "Our DFT code, r²SCAN+rVV10 single point (9 atoms, 245 k-points): 11 s on 16 vCPUs (AMD EPYC).", "Together these used 5.6 vCPU-minutes."]}}